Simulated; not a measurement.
{"film": "amorphous In–Zn oxide (In:Zn = 5:1)", "defect": "two H in an oxygen vacancy", "method": "Plane-wave PAW DFT in VASP 6.6.1, with the potentials In_d, Ga_d_GW, Zn, O and H, at 450 eV, in a periodic amorphous cell of about 72 metal atoms, made self-consistent at the one k-point (¼, ¼, ¼). Each run begins with a rough one in PBEsol, which in a charged cell gives a BRMIX warning, as it starts from neutral atoms. Every run is a single point at a structure that r²SCAN relaxed in our DFT code, in a cell that a learned potential had quenched. A defect's structure is a minimum from a search about one site. It needn't be the lowest there, nor its charge the stable one. The cell has one defect for about 100 O, and a uniform background cancels any charge. Its O are matched to the perfect film's by the least movement, which also names any vacant site, and a distance from the defect is from the nearest of that site and its H. r²SCAN and LAK are meta-GGAs, and HSE06 is a screened hybrid. A quadrupole coupling, as NMR sees it, is C_Q = eQV_zz/h, where V_zz is the largest principal value in size of the electric field gradient at the nucleus, with the atoms at rest and no spin. η is that tensor's asymmetry, from 0 to 1, and near 1 the sign of C_Q means little. Q is 2.85783 for ²H, −25.58 for ¹⁷O, 772 for ¹¹⁵In, 107 for ⁷¹Ga and 122 for ⁶⁷Zn, in mb (Pyykkö, Mol. Phys. 116, 1328, 2018), the last good to 8%. The cores are frozen, so their polarisation is left out. The atoms described are any H, any hydroxyl's O, the nearest metal to any H on metal and, where electrons are trapped, the nearby metal or pair of metals whose spheres gain most s electrons in r²SCAN. Beside an H, those must also match the metals that hold the electrons in our DFT code. If that leaves no O or no metal, the most changed one is added, which is that within 4 Å whose 1s level the defect moves most, up or down. In, Ga and Zn count as bonded to O within 2.65, 2.35 and 2.5 Å, and to H within 2.45, 2.2 and 2.25, and H to O within 1.3.", "film's_making": "The film is modelled by 7 cubic, periodic and stoichiometric cells of 174 atoms, with no surface and no hydrogen of their own. A learned potential cooled each from a melt, at 30 K/ps from 1,900 to 700 K, at no pressure. Most compositions were cooled more slowly, but those like this one then tend to crystallise. 1 more of this film's cells was dropped for beginning to crystallise. r²SCAN relaxed the cells to zero pressure, though a cube keeps a shear stress of about 1 GPa, and aged them: it put a vacancy (neutral, and +2) or a proton at each O, or a hydride beside each metal atom, relaxed, undid that and relaxed again, and kept any form that was over 0.04 eV lower with no O–O or metal–metal bond. A wider search can still find lower ones. A sputtered or ALD film isn't made so, and its structure may differ.", "known_errors": "Against PySCF's r²SCAN with all electrons in 11 small molecules, the gradients at In, Ga and Zn were on average 10 to 12% too small with the usual potentials, and 2 to 4% with semicore ones, which free the next s and p shells. With either they were about 4% too small at O, and 3% too large at H. In four cells of amorphous InGaZnO₄, semicore potentials raised In's by 10%, Ga's by 9% and Zn's by 4%. No value here is corrected for that. In five defects' cells with the usual potentials, a cutoff of 600 eV or four k-points moved an element's in r²SCAN by under 1% on average. No larger cell was tried, and no second code has repeated a film.", "lab_check": "Against seven measured couplings of Zn, Ga and O in crystalline oxides and hydroxides, r²SCAN's median miss was 20%, which misses our bar of 15%, LAK's 20% and HSE06's 18%. r²SCAN's were 20 to 26% too small at three Ga, 43% at the one Zn, and up to 17% too large at three O. With semicore potentials, which we tried afterwards, its median miss was 18%. We found none at In or H, or in a film.", "series": "Quadrupole couplings: pairs of H in oxygen vacancies in amorphous In–Zn oxide (In:Zn = 5:1)", "cell": {"name": "cell 3, site 164", "atoms_with_no_defect": "In60 Zn12 O102", "side_Å": 13.24, "film's_density_g/cm³": 6.63}, "charge": "+2", "hydrogen_is": "one H on metal and a hydroxyl", "metals_about_the_vacant_site_in_the_perfect_film": "In2Zn", "atoms_within_4_Å_of_the_defect_or_described_below,_by_their_numbers_in_this_cell,_xyz_in_Å": "the vacant site: -0.11 -0.15 0.06; H 173: 0.00 0.00 0.00; H 174: 2.72 -1.22 0.93; O 78: 2.21 -0.99 1.74; Zn 60: 1.36 0.23 -0.93; O 85: 3.06 -0.87 -0.84; In 38: -0.75 1.82 0.93; Zn 67: 2.32 -2.87 -0.85; In 28: -0.80 -2.20 -1.15; In 33: 2.68 1.02 2.08; O 110: -1.99 -2.07 0.60; In 16: 2.64 -2.08 3.55; O 171: -1.82 2.00 -0.88; O 103: 0.80 1.34 -2.44; O 145: 2.40 1.68 0.10; O 126: 0.57 1.48 2.52; In 32: 4.28 0.86 -0.53; O 74: -1.71 -0.78 -2.45; O 148: 3.33 -4.15 0.17; O 90: 1.02 -2.22 -2.12; O 86: 5.88 -1.75 1.18; O 73: 4.84 1.15 1.46; In 51: -1.25 1.35 -2.75; O 141: 4.42 -3.16 3.03; O 135: 0.46 -3.60 0.29; In 24: -0.51 -2.83 2.04; O 163: 1.25 -3.53 2.99; O 123: 4.06 -0.53 4.05; O 101: -1.29 -1.16 3.20; In 44: 5.16 -3.79 1.27; O 157: -0.01 3.70 0.18; In 41: 5.83 -0.37 2.80; O 164: -2.68 2.05 1.83; In 8: 4.40 -1.36 -2.54", "nuclei": [{"nucleus": "²H of atom 173", "is": "an H on metal", "neighbours_(and_how_many_O_each_metal_has)": "Zn at 1.67 Å (3 O), In at 2.18 Å (4 O); nearest O at 2.84 and 2.90 Å", "C_Q_MHz": {"r²SCAN": 0.041, "LAK": 0.042, "HSE06": 0.042}, "η": {"r²SCAN": 0.56, "LAK": 0.58, "HSE06": 0.57}}, {"nucleus": "²H of atom 174", "is": "a hydroxyl's H", "neighbours_(and_how_many_O_each_metal_has)": "nearest O at 0.978 and 1.84 Å; its O has In at 2.09 Å (5 O), In at 2.16 Å (6 O)", "C_Q_MHz": {"r²SCAN": 0.253, "LAK": 0.252, "HSE06": 0.254}, "η": {"r²SCAN": 0.07, "LAK": 0.07, "HSE06": 0.07}}, {"nucleus": "¹⁷O of atom 78", "is": "a hydroxyl's O", "neighbours_(and_how_many_O_each_metal_has)": "In at 2.09 Å (5 O), In at 2.16 Å (6 O); H at 0.978 Å", "from_the_defect_Å": 0.98, "in_the_perfect_film": "In at 2.07 Å (5 O), In at 2.10 Å (6 O), Zn at 2.10 Å (5 O)", "moved_from_there_Å": 0.29, "in_the_perfect_film_in_r²SCAN": {"C_Q_MHz": -4.12, "η": 0.84}, "C_Q_MHz": {"r²SCAN": -5.68, "LAK": -5.9, "HSE06": -5.71}, "η": {"r²SCAN": 0.82, "LAK": 0.72, "HSE06": 0.85}}, {"nucleus": "⁶⁷Zn of atom 60", "is": "the nearest metal to an H on metal", "neighbours": "O at 1.95, 2.03 and 2.06 Å; H at 1.67 Å; nearest metal In at 3.01 Å", "from_the_defect_Å": 1.67, "in_the_perfect_film": "O at 1.93, 1.97, 2.04, 2.12 and 2.36 Å; nearest metal Zn at 2.81 Å", "moved_from_there_Å": 0.18, "in_the_perfect_film_in_r²SCAN": {"C_Q_MHz": 17.0, "η": 0.46}, "C_Q_MHz": {"r²SCAN": 17.2, "LAK": 17.7, "HSE06": 17.9}, "η": {"r²SCAN": 0.41, "LAK": 0.4, "HSE06": 0.39}}], "other_atoms_within_4_Å": {"columns": "the atom (and its neighbours), its distance from the defect in Å, C_Q in MHz in the perfect film in r²SCAN, the same here in r²SCAN, LAK and HSE06, and η here in r²SCAN", "rows": ["O 85 (In2Zn2) 1.84 3.15 3.19 2.98 3.37 0.26", "In 38 (4 O and 1 H, was 5 O) 2.18 161 -250 -249 -265 0.75", "Zn 67 (5 O) 2.46 -11.2 -35.2 -35.7 -36.5 0.48", "In 28 (5 O, was 6 O) 2.48 -187 -257 -255 -273 0.86", "In 33 (5 O) 2.52 -218 -262 -261 -275 0.34", "O 110 (In4) 2.74 3.58 3.50 3.21 3.66 0.72", "In 16 (6 O) 2.76 141 -120 -121 -126 0.37", "O 171 (In4) 2.84 2.23 2.47 2.24 2.59 0.71", "O 103 (InZn3) 2.89 -2.73 -2.48 -2.36 -2.63 0.90", "O 145 (In3Zn) 2.93 1.74 -1.62 -1.54 -1.67 0.71", "O 126 (In3, was In4) 2.98 2.96 4.48 4.15 4.71 0.45", "In 32 (5 O) 2.98 241 206 203 219 0.11", "O 74 (In4) 3.04 -1.87 2.06 1.96 2.13 0.75", "O 148 (In2Zn2) 3.09 1.31 1.36 -1.19 1.54 0.93", "O 90 (In2Zn, was In2Zn2) 3.21 -2.87 -2.97 -2.80 -3.21 0.71", "O 86 (In3) 3.22 5.23 5.38 4.90 5.72 0.20", "O 73 (In4) 3.22 2.30 1.66 1.54 1.81 0.67", "In 51 (5 O) 3.31 -156 -182 -180 191 0.97", "O 141 (In3) 3.32 -3.64 -4.07 -3.81 -4.30 0.98", "O 135 (In4Zn) 3.34 -2.61 -1.69 -1.67 -1.75 0.43", "In 24 (5 O) 3.35 305 310 305 326 0.11", "O 163 (In4) 3.42 1.08 1.58 1.43 1.67 0.90", "O 123 (In4) 3.46 1.62 -1.61 -1.54 -1.69 0.70", "O 101 (In4) 3.50 3.73 3.68 3.42 3.88 0.43", "In 44 (4 O) 3.56 -378 -406 -401 -433 0.70", "O 157 (In4) 3.71 3.43 2.61 2.45 2.77 0.33", "In 41 (6 O) 3.73 174 169 168 177 0.92", "O 164 (In3Zn) 3.81 -3.08 3.26 2.97 3.50 0.89", "In 8 (5 O) 3.86 249 205 201 218 0.62"]}, "run_times": ["r²SCAN ground state, with core levels and field gradients, in VASP, 2 runs (174 to 175 atoms): 510 to 604 s each on 16 vCPUs (AMD EPYC, Intel Xeon).", "LAK ground state, with core levels and field gradients, in VASP (175 atoms): 742 s on 16 vCPUs (AMD EPYC).", "HSE06 ground state, with core levels and field gradients, in VASP (175 atoms): 2,770 s on 16 vCPUs (AMD EPYC)."]}